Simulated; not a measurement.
{"formula": "K3GdF6", "space_group": "P2_1/c", "property": "the optical frequencies, with the atoms that move in each", "method": {"name": "lattice dynamics at Γ, starting from the crystal as relaxed in PBE", "program": "our DFT code", "run_in": "PBE", "as_run": ["Our DFT code calculated the vibrations at Γ by perturbation theory in PBE, for the relaxed crystal, in its magnetic order."], "in_general": "The harmonic frequencies at the zone centre of the primitive cell are calculated in the ground state's own method and magnetic order, for a metal or an insulator. They leave out the longitudinal shift, anharmonicity and the rest of the zone, so they can't show that a crystal is stable. Against 15 or more crystals' measurements, r²SCAN's and HSE06's highest frequency was typically 2 or 3% off, more if soft. Our DFT code gives the force constants, or VASP the forces on displaced atoms, from which our own scripts take them. The scripts impose the crystal's symmetry and the acoustic sum rule, and find the modes."}, "notes": ["Our DFT code calculated the vibrations at Γ by perturbation theory in PBE, for the relaxed crystal, in its magnetic order."], "structure": {"cell": {"a": 6.445, "b": 6.686, "c": 11.172, "beta": 124.24}, "sites": [["K", "2a", 0, 0, 0], ["K", "4e", 0.2241, 0.0511, 0.742], ["Gd", "2d", 0.5, 0, 0.5], ["F", "4e", 0.1679, 0.1793, 0.4488], ["F", "4e", 0.2496, 0.7303, 0.4216], ["F", "4e", 0.3972, 0.0661, 0.2763]], "relaxed_in": "PBE", "starting_structure": "a calculated one from the Materials Project"}, "values": {"lowest_optical_vibration_at_Γ_in_cm⁻¹": 22, "highest_vibration_at_Γ_without_the_longitudinal_shift_in_cm⁻¹": 437}, "notes_on_the_results": {"notes": ["Optical vibrations at Γ in cm⁻¹, each with the element that has the largest share of its kinetic energy: 22 (57% F), 29 (48% F), 36 (63% F), 51 (82% F), 63 (80% F), 64 (57% Gd), 67 (43% Gd), 71 (74% K), 85 (66% K), 86 (68% F), 90 (80% K), 90 (65% F), 93 (48% K), 95 (92% K), 97 (73% F), 100 (67% K), 103 (76% K), 111 (48% F), 116 (85% K), 121 (75% F), 124 (50% K), 129 (56% K), 132 (74% K), 134 (71% K), 137 (53% F), 139 (63% K), 140 (50% F), 144 (53% F), 145 (53% F), 149 (43% F), 150 (47% F), 154 (69% K), 166 (74% F), 167 (81% F), 175 (62% F), 178 (93% F), 188 (53% F), 194 (100% F), 197 (54% F), 201 (71% F), 201 (86% F), 203 (100% F), 206 (97% F), 214 (78% F), 225 (99% F), 319 (85% F), 323 (84% F), 325 (84% F), 331 (100% F), 339 (83% F), 342 (100% F), 342 (100% F), 345 (84% F), 356 (81% F), 367 (99% F), 434 (100% F), 437 (100% F). In a polar crystal these are the transverse frequencies.", "Each element's frequency in cm⁻¹, if one of its atoms moved in every primitive cell, all in step, with the other atoms held, as a root mean square over sites and directions: K 122, Gd 163 and F 234. The root mean square of all the frequencies at Γ, with the three acoustic ones as zero, is 200 cm⁻¹."]}, "run_times": {"this_calculation": ["Our DFT code, PBE DFPT Γ-point phonons with their ground state (20 atoms, 24 k-points, spin-polarised): 6.5 min on 16 vCPUs (AMD EPYC)."]}}